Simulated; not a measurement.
{"material": "amorphous Zn₆₂Ga₃₈ oxide", "nominal_atomic_percent": {"Ga": 17.35, "O": 54.34, "Zn": 28.31}, "how_its_cells_were_made": "The learned potential PET-MAD-S 1.6 cooled 6 melts of about 102 atoms (starting temperature 2700 to 3200 K) at 59 to 71 K/ps, with its pressure corrected to DFT's, to 45% of their starting temperature, and then to 300 K in a few ps. VASP, in r²SCAN+rVV10 without spin, then relaxed each glass's atoms and volume at 0 K. Springs kept the hot anions from pairing. So fast a quench leaves more disorder than a real glass has, and the composition may really crystallise or unmix.", "cell": "Number 5 of 6. One cell's values scatter about the glass's.", "atoms_in_the_cell": {"Ga": 16, "O": 52, "Zn": 28}, "structure": {"method": "A learned potential's quench, last relaxed in r²SCAN+rVV10 by our DFT code.", "cubic_cell_side_angstrom": 10.419, "positions_angstrom": {"Ga": [[4.46, 5.66, 1.29], [3.48, 10.1, 6.37], [1.36, 1.13, 1.26], [2.43, 10.38, 3.54], [7.15, 8.52, 10.0], [5.23, 0.83, 3.95], [7.6, 0.81, 7.01], [8.35, 6.07, 4.21], [2.13, 5.79, 4.34], [9.2, 3.15, 1.05], [4.0, 8.0, 9.49], [2.03, 1.08, 8.92], [6.57, 3.77, 3.21], [7.46, 8.79, 3.1], [0.42, 0.8, 6.27], [0.17, 3.23, 3.9]], "O": [[8.89, 4.96, 0.95], [4.08, 7.29, 2.04], [9.26, 1.34, 7.61], [7.06, 4.77, 4.75], [6.54, 7.73, 4.3], [8.14, 1.9, 0.09], [3.97, 5.82, 4.33], [7.68, 4.41, 8.17], [0.71, 0.38, 10.04], [0.22, 2.5, 2.05], [5.45, 6.49, 7.04], [10.14, 6.64, 8.44], [1.85, 5.92, 6.15], [7.43, 9.5, 6.56], [10.13, 1.67, 4.77], [1.87, 3.89, 4.35], [7.48, 6.72, 9.88], [6.69, 8.82, 1.37], [4.58, 6.23, 9.9], [7.91, 2.67, 2.59], [5.6, 8.87, 9.05], [8.63, 7.16, 2.66], [2.64, 1.51, 2.6], [3.44, 0.2, 8.14], [2.5, 2.12, 10.36], [5.33, 3.63, 9.86], [3.21, 9.08, 0.31], [6.07, 5.12, 2.06], [10.31, 3.53, 9.87], [9.72, 4.83, 3.61], [3.32, 4.21, 1.45], [6.84, 0.26, 3.26], [7.29, 2.11, 5.68], [8.65, 9.36, 9.49], [1.24, 9.71, 2.29], [9.02, 6.91, 5.65], [5.12, 2.65, 3.49], [9.02, 9.55, 3.89], [1.44, 1.99, 7.37], [6.29, 1.46, 8.15], [2.65, 7.72, 8.32], [10.04, 4.06, 6.4], [2.2, 4.58, 8.62], [1.31, 6.21, 0.64], [4.19, 9.8, 3.33], [1.26, 7.02, 3.27], [4.77, 0.81, 5.69], [2.01, 0.1, 5.32], [0.09, 9.46, 6.81], [5.24, 0.86, 0.68], [4.12, 8.48, 5.8], [4.24, 3.87, 6.76]], "Zn": [[10.36, 5.96, 6.61], [5.25, 5.17, 5.61], [4.61, 7.66, 3.88], [2.17, 3.9, 6.68], [9.93, 8.53, 8.37], [6.31, 5.84, 8.63], [4.74, 9.4, 1.45], [10.24, 3.09, 8.04], [7.45, 6.21, 1.33], [10.36, 5.86, 1.99], [1.53, 6.39, 9.12], [6.99, 2.94, 9.26], [9.03, 8.81, 5.73], [8.12, 3.8, 6.3], [3.41, 6.95, 6.76], [8.37, 1.23, 4.09], [0.02, 8.5, 3.25], [3.27, 3.27, 3.18], [1.72, 4.07, 0.1], [4.09, 4.47, 8.73], [6.96, 1.18, 1.47], [5.1, 0.34, 9.21], [6.08, 8.2, 6.26], [2.23, 7.8, 1.48], [9.07, 5.35, 9.42], [4.27, 2.55, 0.64], [5.34, 2.36, 6.63], [9.31, 0.72, 9.51]]}}, "density": {"method": "The volume that VASP's r²SCAN+rVV10 gave after the learned potential's quench.", "known_error": "It was 4% from the measured density (root mean square) in 45 oxide glasses and dense films.", "g_per_cm3": 5.55}, "thermal_conductivity": {"method": "Calculated by the harmonic theory of Allen and Feldman, in r²SCAN+rVV10 without spin, by our plane-wave PAW DFT code. That relaxed the cell's atoms again at its volume, to 0.003 eV/Å, and found its force constants by perturbation theory, at 500 eV and Γ. They were interpolated to 4×4×4 wavevectors, with the long-ranged forces of the Born charges. A mode's diffusivity sums its couplings to the others by the heat flux, and we gave that sum's delta function a Gaussian's standard deviation of 1 meV, which is four spacings of the lower half of the modes. The modes have Bose–Einstein statistics, and the structure is frozen at every temperature. Anharmonicity, the long free paths of sound waves, any electrons' heat and a film's interfaces are left out.", "known_error": "It usually reads low, and it failed its check on films. For about 55 bulk oxide glasses at room temperature, it gave a median 0.8 of the measured value, and 0.65 to 1.1 for eight in ten. About a quarter of those were measured as diffusivities, which we multiplied by our own heat capacities. For 19 oxide and nitride films the median was 0.8 too, but that range was 0.5 to 1.6, and it predicted the changes between one laboratory's films no better than assuming none. In–Zn and In–Ga–Zn oxides read 0.45 to 0.75, and no oxide of Hf or Zr could be checked. Other temperatures are nearly unchecked, and the cold values can be much lower still, as Si₃N₄'s was at 100 K.", "cautions": ["Some of these results are doubtful; see the notes after them."], "at_300_k_w_per_m_k": 0.799, "along_x_y_and_z_at_300_k_w_per_m_k": [0.823, 0.79, 0.783], "by_temperature_w_per_m_k": {"100 K": 0.483, "150 K": 0.616, "200 K": 0.702, "250 K": 0.759, "300 K": 0.799, "400 K": 0.846, "500 K": 0.872, "600 K": 0.887}, "notes_on_the_results": {"cautions": ["In this cell, the Bragg reflections are near or over our limit for a glass, so there may be some crystalline order."]}}, "dielectric_response": {"method": "Perturbation theory in r²SCAN+rVV10 by our DFT code, on a shifted 2×2×2 mesh, with the ions' part from the harmonic modes at Γ. One soft mode can dominate that part in a cell.", "known_error": "These weren't themselves checked against measurements. In 356 oxide cells both constants were a median 2% above those of a method in VASP, whose static constant erred by about 25% against measured oxides. That one was 1.6 to 1.8 times too high for five of nine films with much La or Zr, and only 0.4 to 0.6 of the four highest measured constants, those of Nb₂O₅, SrTa₂O₆, LaLuO₃ and a bismuth borate.", "electronic_dielectric_constant": 4.01, "static_dielectric_constant": 13.8, "mean_born_charges_e": {"Ga": 2.9, "O": -2.03, "Zn": 2.11}}, "run_times": ["r²SCAN+rVV10 relaxation, perturbation theory with a field and Allen–Feldman sums in our DFT code (96 atoms): 628 s on 16 vCPUs (AMD EPYC)."]}